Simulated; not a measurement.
{"formula": "ZnInGaO4", "crystal": "ordered InGaZnO4", "space_group": "R3m", "property": "how much a point defect lowers the lattice thermal conductivity", "of": {"defect": "Pt on Zn's site", "site": "3a (0, 0, -0.0004)", "charge": 2, "unpaired_electrons": 2, "guest's_distance_from_that_site_in_r²SCAN_Å": 0.17, "masses_amu": {"Pt": 195.1, "Zn": 65.4}, "1e20_per_cm3_as_percent_of_the_atoms": 0.12}, "series": ["Defects on Zn's site in ordered InGaZnO4, at a charge of +2, as scatterers of heat", "Pt on Zn's site in ordered InGaZnO4, at each charge, as a scatterer of heat", "Pt on Zn's site in different crystals, at a charge of +2, as a scatterer of heat"], "method": {"programs": "VASP 6.6.1 for the forces, phono3py 4.13 for three-phonon scattering and the Boltzmann equation, FourPhonon 1.3 for four-phonon scattering, and our own scripts for the sum over the three lowest branches, isotope scattering (by Tamura's formula), relaxations, force constants and T-matrix", "steps": ["The defect's spin and starting structure were taken from a separate search of ours in VASP, among several structures. By that search's energies in r²SCAN, set against HSE06's band edges, this is its stable charge for Fermi levels from 0.48 to 1.37 eV above the valence-band top, in a gap of 3.03 eV.", "It was relaxed in r²SCAN in supercells of 63 and 175 sites, and from r²SCAN's structure in HSE06 and in PBEsol in 63, each at that method's own lattice constants, in a uniform background charge, with its spin held. Its distances and stretching constants are given for the large supercell in r²SCAN, and for the small one in the other two. ", "In each of those, force constants were calculated for the guest and its first neighbours, and for any far-moved or spin-bearing atoms and their neighbours, by moves of ±0.02 Å, with symmetry used for equivalent atoms. In r²SCAN's small supercell that was done for the nearest 15 atoms, out to about the second neighbours, and every method takes the outer ones' part from there. HSE06 and PBEsol take the change from the small supercell to the large one from r²SCAN. Further out, to about 9 Å, the change in the force constants comes from the defect's strain and the pure crystal's third-order constants.", "Each phonon's rate of scattering is the T-matrix's, which holds to all orders for one defect in an endless crystal (after Mingo and others, 2010). It's averaged over the defect's orientations, multiplied by the concentration, and added to the phonon's other rates. A rate that is given for a frequency is a weighted mean over the phonons within about 12% of it, each scaled to it as the fourth power (or within about 20% and as the square, for the pure crystal's). So near a sharp resonance it can be far from the rate at that very frequency. Mass and bonds interfere, so their separate parts don't add up to the whole. A resonance here is a frequency at which one scattering channel's phase shift rises through an odd multiple of π/2, where that channel scatters as strongly as it can. It may be sharp or very broad, and is counted only if the shift goes on by at least 0.1π before it falls back. The shifts are found with the crystal's spectrum smoothed over about 0.2% of its highest frequency, so a resonance that needs a sharper feature of that spectrum, such as a flat band's edge, isn't counted. In 200 tests on coarser grids of frequencies and wavevectors, 96% gave the same result within 3%. In the others the lowest resonance moved by up to 60%, or was found on only one grid.", "The pure crystal was relaxed in each method, at 0 K and with no thermal expansion. HSE06's was relaxed in r²SCAN with the hybrid's change in the forces and stress added, as found in a supercell of 63 atoms.", "Its harmonic force constants come from moving each atom by ±0.02 Å, in r²SCAN in a supercell of 224 atoms. HSE06's and PBEsol's are those, plus the method's own difference from r²SCAN in 63 atoms. Each supercell has one k-point, away from Γ, and a cutoff of 420 eV. The dipoles' long-range part has VASP's Born charges in PBEsol, and the electronic permittivity in r²SCAN from our DFT code. It's multiplied by 1.07 in HSE06 and 0.89 in PBEsol, as fitted to their distant force constants.", "Its third- and fourth-order constants were fitted to the forces in small, randomly shaken supercells, in r²SCAN and in PBEsol. HSE06 has no fit of its own. It takes r²SCAN's, with the third order multiplied by 0.97, the ratio of the two methods' cubic forces in one shaken supercell.", "The conductivity is the lattice's alone, with three-phonon, four-phonon and natural isotope scattering, and is a mean over directions unless one is named. Relaxation times were summed over a mesh of 4,761 wavevectors, except in the three lowest branches, which our own script summed over 6,000 distinct ones that crowd towards Γ. There the three- and four-phonon rates are interpolated, with the three-phonon ones near Γ calculated on meshes two and four times as fine. For longer waves than were calculated, both are taken to fall as the square of the frequency. What the full solution of the Boltzmann equation adds to the relaxation times' result was taken from a mesh of 729 wavevectors, and the tunnelling between branches was added."], "known_error": "This method missed our pass mark against measurements at 300 K. For 11 impurities that give few free carriers, r²SCAN's added thermal resistivity is typically off by a factor of 1.6, either way, where the mark was 1.5. The worst three are off by 2.5 to 3, and the conductivity itself typically by 22%. Of 21 pairs of their samples that differ clearly, 15 are in the right order. A twelfth impurity gave no result. No oxide is in that check. It's much worse for dopants that give free carriers. For five in Si, 3C-SiC and GaN, the measured added resistivity is typically four times r²SCAN's, and can be far more, probably because the carriers' own scattering is left out. So these values aren't those of a crystal with that many free carriers. The change in the force constants is cut off beyond the nearest atoms, in every method alike. Against r²SCAN's own forces for a frozen sound wave, on ten dopants, that put the bonds' part of the scattering off by about 10% in the middle of the acoustic band, and by a typical factor of 1.5 (2.7 at worst) at the lowest frequencies tested, either way. Against published calculations of 12 defects, r²SCAN's added resistivity is within 40% for nine. For three shallow dopants it's about two to four times smaller than theirs, which we haven't explained."}, "results": {"r²SCAN": {"mean_conductivity_at_300_K_without_free_carriers_W_per_m_K": {"pure": 24.6, "1e17 per cm³": 24.6, "1e18 per cm³": 24.2, "1e19 per cm³": 22.1, "1e20 per cm³": 15.6, "1e21 per cm³": 7.0}, "defects_per_cm3_that_lower_it_by": {"a tenth": 9.6e+18, "half": 2.2e+20}, "with_1e20_defects_per_cm3": {"fall_at_300_K_percent": 37, "added_thermal_resistivity_at_300_K_m_K_per_kW": 24, "conductivity_at_300_K_with_part_of_the_scattering_W_per_m_K": {"the change of mass alone": 19.0, "the change of the bonds alone": 16.3}, "other_conductivities_W_per_m_K": {"across c, at 300 K": {"pure": 27.8, "with_defects": 17.2}, "along c, at 300 K": {"pure": 18.2, "with_defects": 12.5}, "at 200 K": {"pure": 43.5, "with_defects": 23.0}, "at 400 K": {"pure": 17.2, "with_defects": 12.0}, "at 600 K": {"pure": 10.6, "with_defects": 8.17}, "with boundaries that limit free paths to 20 nm, at 300 K": {"pure": 5.76, "with_defects": 4.7}, "with boundaries that limit free paths to 100 nm, at 300 K": {"pure": 10.4, "with_defects": 7.29}, "with boundaries that limit free paths to 1000 nm, at 300 K": {"pure": 17.0, "with_defects": 10.2}}, "below_which_half_of_the_heat_is_carried_by_relaxation_times_at_300_K": {"frequency_THz": {"pure": 1.7}, "free_path_nm": {"pure": 180}}, "mean_scattering_rates_of_phonons_at_300_K_per_ns": {"0.5 THz": {"by_their_mass_alone": 0.022}, "1 THz": {"by_their_mass_alone": 0.5, "in_the_pure_crystal": 8.0}, "1.5 THz": {"by_their_mass_alone": 5.0, "in_the_pure_crystal": 21}, "2 THz": {"in_the_pure_crystal": 37}, "3 THz": {"by_their_mass_alone": 43}, "4 THz": {"by_their_mass_alone": 44}}}, "lowest_resonance": {"frequency_THz": 1.2}, "the_guest's_neighbours": [{"to": "1 O", "distance_Å": 1.99, "stretching_constant_eV_per_Å2": 11.8}, {"to": "3 O", "distance_Å": 2.03, "stretching_constant_eV_per_Å2": 6.5}, {"to": "1 O", "distance_Å": 2.06, "stretching_constant_eV_per_Å2": 9.2}], "Zn's_neighbours_in_the_pure_crystal": [{"to": "1 O", "distance_Å": 1.97, "stretching_constant_eV_per_Å2": 5.5}, {"to": "3 O", "distance_Å": 2.0, "stretching_constant_eV_per_Å2": 4.9}, {"to": "1 O", "distance_Å": 2.52, "stretching_constant_eV_per_Å2": -0.7}], "principal_stiffnesses_against_moving_that_atom_alone_eV_per_Å2": {"Pt": [15.7, 15.7, 33.0], "Zn in the pure crystal": [10.4, 10.4, 11.0]}}, "HSE06": {"mean_conductivity_at_300_K_without_free_carriers_W_per_m_K": {"pure": 25.5, "1e17 per cm³": 25.5, "1e18 per cm³": 25.1, "1e19 per cm³": 23.1, "1e20 per cm³": 16.7, "1e21 per cm³": 8.38}, "defects_per_cm3_that_lower_it_by": {"a tenth": 1.1e+19, "half": 2.8e+20}, "with_1e20_defects_per_cm3": {"fall_at_300_K_percent": 35, "added_thermal_resistivity_at_300_K_m_K_per_kW": 21, "conductivity_at_300_K_with_part_of_the_scattering_W_per_m_K": {"the change of mass alone": 19.6, "the change of the bonds alone": 18.5}, "other_conductivities_W_per_m_K": {"across c, at 300 K": {"pure": 28.7, "with_defects": 18.1}, "along c, at 300 K": {"pure": 19.1, "with_defects": 13.9}, "at 200 K": {"pure": 44.8, "with_defects": 25.0}, "at 400 K": {"pure": 17.8, "with_defects": 12.6}, "at 600 K": {"pure": 11.0, "with_defects": 8.59}, "with boundaries that limit free paths to 20 nm, at 300 K": {"pure": 5.88, "with_defects": 4.7}, "with boundaries that limit free paths to 100 nm, at 300 K": {"pure": 10.7, "with_defects": 7.19}, "with boundaries that limit free paths to 1000 nm, at 300 K": {"pure": 17.4, "with_defects": 10.3}}, "below_which_half_of_the_heat_is_carried_by_relaxation_times_at_300_K": {"frequency_THz": {"pure": 1.7}, "free_path_nm": {"pure": 180}}, "mean_scattering_rates_of_phonons_at_300_K_per_ns": {"0.5 THz": {"by_their_mass_alone": 0.021, "in_the_pure_crystal": 1.7}, "1 THz": {"by_their_mass_alone": 0.45, "in_the_pure_crystal": 8.2}, "1.5 THz": {"by_their_mass_alone": 4.2, "in_the_pure_crystal": 20}, "2 THz": {"by_their_mass_alone": 44, "in_the_pure_crystal": 35}, "3 THz": {"by_their_mass_alone": 39}, "4 THz": {"by_their_mass_alone": 46}}}, "lowest_resonance": {"frequency_THz": 1.4}, "the_guest's_neighbours": [{"to": "1 O", "distance_Å": 1.99, "stretching_constant_eV_per_Å2": 11.5}, {"to": "3 O", "distance_Å": 2.01, "stretching_constant_eV_per_Å2": 7.6}, {"to": "1 O", "distance_Å": 2.04, "stretching_constant_eV_per_Å2": 9.7}], "Zn's_neighbours_in_the_pure_crystal": [{"to": "1 O", "distance_Å": 1.98, "stretching_constant_eV_per_Å2": 5.2}, {"to": "3 O", "distance_Å": 2.0, "stretching_constant_eV_per_Å2": 4.9}, {"to": "1 O", "distance_Å": 2.54, "stretching_constant_eV_per_Å2": -0.8}], "principal_stiffnesses_against_moving_that_atom_alone_eV_per_Å2": {"Pt": [17.0, 19.6, 35.0], "Zn in the pure crystal": [10.7, 10.7, 10.9]}}, "PBEsol": {"mean_conductivity_at_300_K_without_free_carriers_W_per_m_K": {"pure": 23.3, "1e17 per cm³": 23.3, "1e18 per cm³": 23.0, "1e19 per cm³": 21.0, "1e20 per cm³": 15.1, "1e21 per cm³": 7.29}, "defects_per_cm3_that_lower_it_by": {"a tenth": 1e+19, "half": 2.6e+20}, "with_1e20_defects_per_cm3": {"fall_at_300_K_percent": 35, "added_thermal_resistivity_at_300_K_m_K_per_kW": 23, "conductivity_at_300_K_with_part_of_the_scattering_W_per_m_K": {"the change of mass alone": 18.1, "the change of the bonds alone": 16.3}, "other_conductivities_W_per_m_K": {"across c, at 300 K": {"pure": 26.2, "with_defects": 16.4}, "along c, at 300 K": {"pure": 17.5, "with_defects": 12.4}, "at 200 K": {"pure": 41.0, "with_defects": 22.5}, "at 400 K": {"pure": 16.3, "with_defects": 11.5}, "at 600 K": {"pure": 10.2, "with_defects": 7.9}, "with boundaries that limit free paths to 20 nm, at 300 K": {"pure": 5.48, "with_defects": 4.44}, "with boundaries that limit free paths to 100 nm, at 300 K": {"pure": 9.81, "with_defects": 6.78}, "with boundaries that limit free paths to 1000 nm, at 300 K": {"pure": 16.0, "with_defects": 9.65}}, "below_which_half_of_the_heat_is_carried_by_relaxation_times_at_300_K": {"frequency_THz": {"pure": 1.6}, "free_path_nm": {"pure": 190}}, "mean_scattering_rates_of_phonons_at_300_K_per_ns": {"0.5 THz": {"by_their_mass_alone": 0.025, "in_the_pure_crystal": 1.9}, "1 THz": {"by_their_mass_alone": 0.56, "in_the_pure_crystal": 8.4}, "1.5 THz": {"by_their_mass_alone": 5.7, "in_the_pure_crystal": 22}, "2 THz": {"by_their_mass_alone": 81, "in_the_pure_crystal": 40}, "3 THz": {"by_their_mass_alone": 52}, "4 THz": {"by_their_mass_alone": 35, "in_the_pure_crystal": 190}}}, "lowest_resonance": {"frequency_THz": 1.3}, "the_guest's_neighbours": [{"to": "1 O", "distance_Å": 2.0, "stretching_constant_eV_per_Å2": 11.3}, {"to": "1 O"}, {"to": "2 O", "distance_Å": 2.03, "stretching_constant_eV_per_Å2": 7.0}, {"to": "1 O", "distance_Å": 2.04, "stretching_constant_eV_per_Å2": 9.8}], "Zn's_neighbours_in_the_pure_crystal": [{"to": "1 O", "distance_Å": 1.97, "stretching_constant_eV_per_Å2": 5.4}, {"to": "3 O", "distance_Å": 2.0, "stretching_constant_eV_per_Å2": 4.7}, {"to": "1 O", "distance_Å": 2.52, "stretching_constant_eV_per_Å2": -0.7}], "principal_stiffnesses_against_moving_that_atom_alone_eV_per_Å2": {"Pt": [16.0, 17.3, 34.0], "Zn in the pure crystal": [10.0, 10.0, 10.5]}}}, "structure": {"host": {"cell_in_Å": {"r²SCAN": {"a": 3.317, "c": 25.809}, "HSE06": {"a": 3.313, "c": 25.837}, "PBEsol": {"a": 3.317, "c": 25.791}}, "sites_in_r²SCAN": [["Zn", "3a", 0.0, 0.0, -0.0004], ["In", "3a", 0.0, 0.0, 0.2153], ["Ga", "3a", 0.0, 0.0, 0.4313], ["O", "3a", 0.0, 0.0, 0.0973], ["O", "3a", 0.0, 0.0, 0.3548], ["O", "3a", 0.0, 0.0, 0.507], ["O", "3a", 0.0, 0.0, 0.9232]], "starting_structure": "a calculated one from the Materials Project"}, "the_guest's_place_in_r²SCAN_as_fractions_of_the_cell": [0.999, 0.998, 0.006], "nearby_atoms_in_r²SCAN_in_Å_from_the_guest_with_x_along_a_and_y_in_the_plane_of_a_and_b": [["Pt", 0.0, 0.0, 0.0], ["O", 0.0, 0.0, -1.99], ["O", -1.74, -0.99, 0.36], ["O", 1.74, -0.99, 0.36], ["O", 0.0, 2.01, 0.36], ["O", 0.0, 0.0, 2.06], ["Ga", -1.72, -0.99, 2.43], ["Ga", 0.0, 2.0, 2.42], ["Ga", 1.73, -0.99, 2.42], ["Zn", 1.69, -2.98, -0.19], ["Zn", -1.74, 2.95, -0.19], ["Zn", 3.43, 0.04, -0.2], ["Zn", -3.43, 0.04, -0.2], ["Zn", -1.68, -2.98, -0.19], ["Zn", 1.74, 2.95, -0.19]]}, "notes": {"on all the methods": ["These values are for this defect alone, spread at random, with no clusters or precipitates. The higher concentrations may be far more than the crystal can dissolve.", "A charged defect comes with free carriers or with other defects that balance its charge, and their own scattering is left out, as is any heat that carriers conduct. For a shallow dopant, the free carriers can scatter more than the dopant does.", "The charge's pull on the ions is included only within the supercell. In 16 tests in r²SCAN, carrying it on to 11 Å by Coulomb's law typically raised the added resistivity by about 10% (from −4 to +21%), so it's probably a little low here, unless other charges screen that pull. The rates at the lowest frequencies typically rose by half, and at most nearly threefold, while some others fell. In 56 more tests it moved the lowest resonance by over 10% in about a tenth, and at most by a factor of two.", "Scattering by the defect's spin, or by its hopping between equivalent distortions, is left out.", "In r²SCAN the defect has less symmetry in the small supercell than in the large one. So where HSE06 and PBEsol split neighbours or stiffnesses that are alike in r²SCAN, that's probably their small supercell's doing.", "Spin–orbit coupling is left out.", "In r²SCAN, the added resistivity at 1e20 per cm³ changes by 0.32% without the finest mesh of wavevectors, by relaxation times, and by 0.76% if the second neighbours' own force constants come from the strain alone.", "The real material's atoms are disordered, which scatters phonons strongly. This ordered model conducts much better, so a defect lowers its conductivity by a larger share.", "The pure crystal's own force constants and scattering rates were calculated once beforehand, in 1,491 core-hours, which the runs below leave out.", "VASP prints its BRMIX warning once in a charged cell's first, rough run, since that starts from neutral atoms' density. That one is harmless."]}, "run_times": ["r²SCAN relaxation in VASP, 2 runs (63 atoms): 615 to 1,526 s each on 16 vCPUs (AMD EPYC).", "r²SCAN force constants in VASP, 8 runs (63 atoms): 1,652 to 3,390 s each on 16 vCPUs (AMD EPYC, Intel Xeon).", "the change in the force constants, and the supercell's stability, 4 runs: 1 to 2 s each on 4 vCPUs (AMD EPYC, Intel Xeon).", "r²SCAN relaxation in VASP, 2 runs (175 atoms): 3,020 to 4,737 s each on 32 vCPUs (Intel Xeon).", "r²SCAN force constants in VASP, 4 runs (175 atoms): 3,400 to 8,467 s each on 32 vCPUs (AMD EPYC, Intel Xeon).", "the T-matrix, and the Boltzmann equation in phono3py, 3 runs: 193 to 216 s each on 16 vCPUs (Intel Xeon).", "the scattering's phase shifts, for any resonances, 3 runs: 75 to 80 s each on 16 vCPUs (Intel Xeon).", "HSE06 relaxation in VASP, 2 runs (63 atoms): 1,147 to 1,747 s each on 32 vCPUs (Intel Xeon).", "HSE06 single point, with the orbitals' phases, in VASP (63 atoms): 583 s on 32 vCPUs (Intel Xeon).", "HSE06 force constants in VASP, 5 runs (63 atoms): 2,139 to 3,287 s each on 32 vCPUs (AMD EPYC, Intel Xeon).", "PBEsol relaxation in VASP (63 atoms): 700 s on 16 vCPUs (Intel Xeon).", "PBEsol force constants in VASP (63 atoms): 3,544 s on 16 vCPUs (AMD EPYC)."]}